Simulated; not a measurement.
{"series": "The size of Zr on a site in metals", "what_changes": "the host", "about": "These values are gathered from the members' own records, and the series may have further members that aren't given here. A pair of members is compared in the methods that have both. The methods disagree on it if two put it in opposite orders, each by more than any stated margin, and it's otherwise too close to tell if one is within that margin. Signs are counted likewise. A percentage is null where the mean size is within the margin. Agreement between methods doesn't show that they're right.", "quantities": [{"quantity": "the relaxation volume, in Å³", "methods_and_checks": ["Plane-wave PAW DFT, from supercells' stresses, with each method on its own lattice. On about 4×4×4 k-points the main method (PBEsol, or RPBE in Fe, Co and Ni) missed 63 measured volumes of solutes and vacancies in elemental metals by just over 25% of their mean size on average, with every clear sign right, which narrowly fails a mark that was set beforehand. It was worst in iron and for both vacancies that were checked, whose contractions came out about twice the measured ones. No compound was checked. The series' departures from straight lines depend on the k-mesh, and are unsure."], "members": [{"member": "bcc Fe", "RPBE": 11.3, "PBEsol": 9.7}, {"member": "bcc Mo", "PBEsol": 4.4, "r²SCAN": 4.8, "RPBE": 5.0}, {"member": "bcc Ta", "PBEsol": 3.5, "r²SCAN": 4.0, "RPBE": 4.0}, {"member": "bcc W", "PBEsol": 3.9, "r²SCAN": 4.2, "RPBE": 4.3}, {"member": "fcc Ag", "note": "In this host even 6×6×6 k-points leave a solute's relaxation volume somewhat uncertain.", "PBEsol": 5.0, "r²SCAN": 4.6}, {"member": "fcc Al", "PBEsol": 7.4, "r²SCAN": 9.2, "RPBE": 8.2}, {"member": "fcc Au", "PBEsol": 3.6, "r²SCAN": 3.6, "RPBE": 3.2}, {"member": "fcc Co", "RPBE": 10.0, "PBEsol": 8.6}, {"member": "fcc Cu", "PBEsol": 11.2, "r²SCAN": 11.9, "RPBE": 11.9}, {"member": "fcc Ni", "RPBE": 9.9, "PBEsol": 9.1}, {"member": "fcc Pt", "PBEsol": 4.0, "RPBE": 4.3}, {"member": "fcc Rh", "PBEsol": 5.9, "r²SCAN": 6.3, "RPBE": 6.4}, {"member": "hcp Co", "RPBE": 10.0, "PBEsol": 8.7}, {"member": "hcp Ru", "PBEsol": 6.4, "r²SCAN": 6.9, "RPBE": 7.1}, {"member": "hcp Ti", "PBEsol": 5.8, "r²SCAN": 6.1, "RPBE": 6.2}]}]}